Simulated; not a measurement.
{"step": "CH3CCHC(CH3)O* → CH3CCHC(CH2)O* + H*", "face": "Mo(110)", "about": "Part of a network of reactions for the thermal atomic layer deposition of Mo on itself. The slab was cut from the crystal at rev-vdW-DF2's lattice (a = 3.149 Å), and is 6.7 Å thick, with its lowest 50% of atoms held. In rev-vdW-DF2's tests of this slab with Cl, CO and an adatom, a finer k-mesh than the energies' moved an energy of adsorption by up to 0.03 eV (1.5%), a wider cell (where the site was the same) by 0.02 eV (0.8%), and more held layers by 0.02 eV (0.9%), where the percentages are of those energies' mean size. ", "method": "Plane-wave PAW DFT in our DFT code. rev-vdW-DF2 made the structures and vibrations, from starts that learned potentials proposed, and r²SCAN+rVV10, optB88-vdW and RPBE are single points on those structures. optB88-vdW is close kin to rev-vdW-DF2, so their agreement shows little, and RPBE has no dispersion, so it binds large fragments too weakly. A star marks what is adsorbed. Each fragment is alone in its cell on a clean face, where a film that grows is crowded and rough. Energies are electronic, with no zero-point energy unless they say so. The slab is Mo64, with its lowest 32 atoms held, in a cell of 1.12 nm² by 25 Å, with a dipole correction. Its k-mesh is 2×2 shifted for structures and 3×3 for energies, which are extrapolated from a Gaussian smearing of 0.2 eV. Each energy had a search for lower electronic states. rev-vdW-DF2's also tested for a magnet, and the other methods have spin only where it found one. Wavenumbers are with the slab held still, so by the reduced mass the stretch of a bond to one of its atoms is too low, by up to about half where that atom is much the lighter. Reactants and products are each at their lowest found, and apart, from runs that aren't among those timed here. Atoms count as bonded within 1.22 times the sum of their covalent radii plus 0.1 Å, and hollows of different stacking aren't told apart.", "search": "The learned potential PET-MAD began 18 scans and 40 guesses with the bonds half made, and refined the lowest, which it also tried at 24 other places. Another learned potential climbed from 32 copies of the lowest tops. DFT tried 2 of the lowest paths, and a lower one may exist. Moves between sites and conformers are taken to be faster than the step. One calculator jumped between all these structures, which is the likely cause of any warning on its trajectory's energy.", "known_errors": ["Against 15 barriers of small molecules on Ru, Rh, Ir and NiAl, derived from measurements (three are those of functionals that match molecular beams, one of them RPBE), the mean absolute error was 0.41 eV (46% of the mean size) in rev-vdW-DF2, 0.50 (55%) in r²SCAN+rVV10, 0.35 (39%) in optB88-vdW and 0.16 (18%) in RPBE. On average rev-vdW-DF2 put the 7 from the gas 0.56 eV (77%) too low, the 5 splittings on the surface 0.29 eV (31%) too low and the 3 recombinations 0.28 eV (22%) too high. In rev-vdW-DF2, 29 differences between them of over 0.2 eV (0.87 on average) were 58% off, and 86% had the right sign. So rev-vdW-DF2 missed our pass mark (0.2 eV and 25%, with differences under 50% off and 85% right in sign). RPBE met it. Trends between faces are barely tested. No measured case had a halogen, a precursor or a large ligand, or was on Mo or a silicide.", "A random 162 steps were searched again on PET-MAD alone, about three times as hard and from another seed. In rev-vdW-DF2 its top was over 0.1 eV lower (about 14% of a typical barrier) in 24, and that much higher in 11. Only 10 of the lower ones were converged saddles that lead to the products, and those were at most 0.5 eV lower.", "As a test of the program alone, VASP made r²SCAN+rVV10 single points on the same structures for 1099 steps of smaller fragments without spin. Its barriers differed from our DFT code's by a mean 0.004 eV (0.6% of their mean size), and by at most 0.03."], "outcome": "The top is a saddle that was converged on DFT's forces, with a negative curvature along its mode. DFT relaxations from its two sides gave the structures before and after it. Those could stop at 0.05 eV/Å, so either may be a shelf and no true minimum.", "top_above_the_reactants_eV": {"rev-vdW-DF2": 0.53, "r²SCAN+rVV10": 0.5, "optB88-vdW": 0.59, "RPBE": 0.69, "range": "0.19 eV, 33% of their mean size (0.09 eV without RPBE)"}, "reaction_energy_eV": {"rev-vdW-DF2": -0.55, "r²SCAN+rVV10": -0.67, "optB88-vdW": -0.47, "RPBE": -0.35, "range": "0.32 eV, 63% of their mean size (0.20 eV without RPBE)", "signs": "agree"}, "rates": {"about": "By transition-state theory, at kT/h over the highest in free energy of the top and the two sides, with no tunnelling, diffusion or count of equivalent paths. Where two fragments meet, a constant is per site, and is to be multiplied by both coverages. The adsorbate's atoms vibrate harmonically on a rigid slab, with imaginary modes and those under 50 cm⁻¹ raised to that, which understates the entropy of what is loosely bound.", "°C": [200, 300, 400], "forward": {"rev-vdW-DF2_zero_point_change_to_the_top_eV": -0.12, "rev-vdW-DF2_prefactor_over_the_top_at_300_°C_per_s": "2.6e+12", "log10_rate_constant_per_s": {"rev-vdW-DF2": [8.0, 8.8, 9.3], "r²SCAN+rVV10": [8.3, 9.1, 9.6], "optB88-vdW": [7.3, 8.2, 8.9], "RPBE": [6.3, 7.4, 8.1], "range": [2.0, 1.7, 1.5], "range_without_RPBE": [1.0, 0.9, 0.7]}}, "backward": {"rev-vdW-DF2_zero_point_change_to_the_top_eV": 0.01, "rev-vdW-DF2_prefactor_over_the_top_at_300_°C_per_s": "1.0e+13", "log10_rate_constant_per_s": {"rev-vdW-DF2": [1.3, 3.3, 4.8], "r²SCAN+rVV10": [0.3, 2.6, 4.2], "optB88-vdW": [1.4, 3.5, 4.9], "RPBE": [1.7, 3.7, 5.1], "range": [1.4, 1.1, 0.9], "range_without_RPBE": [1.1, 0.9, 0.7]}}}, "in_rev-vdW-DF2": {"apart": {"CH3CCHC(CH3)O*": "C to 1 Mo (×2); C to 3 Mo; C to 2 Mo; O to 2 Mo", "CH3CCHC(CH2)O*": "C to 2 Mo (×2); C to 1 Mo (×2); O to 2 Mo; C to 3 Mo", "H*": "H to 3 Mo"}, "along_the_path": {"before": {"eV_against_the_top_on_the_structures_mesh": -0.23, "parting_C9–H10_Å": 1.13, "bonded": "C to 1 Mo (×3); H to 1 Mo; C to 3 Mo; C to 2 Mo; O to 2 Mo"}, "top": {"eV_against_the_top_on_the_structures_mesh": 0.0, "parting_C9–H10_Å": 1.47, "bonded": "C to 1 Mo (×4); H to 1 Mo (×2); C to 3 Mo; O to 2 Mo"}, "after": {"eV_against_the_top_on_the_structures_mesh": -0.55, "parting_C9–H10_Å": 2.33, "bonded": "C to 1 Mo (×4); H to 1 Mo; C to 3 Mo; H to 3 Mo; O to 2 Mo"}}, "at_the_top": {"bonds_to_the_slab_Å": {"C1–Mo(s)": [2.53], "H4–Mo(s)": [2.11], "C5–Mo(s)": [2.24, 2.27, 2.33], "C6–Mo(s)": [2.28], "C8–Mo(s)": [2.36], "C9–Mo(s)": [2.41], "H10–Mo(s)": [1.85], "O13–Mo(s)": [2.13, 2.13]}, "own_bonds_Å": {"C1–C5": 1.53, "C5–C6": 1.45, "C6–C8": 1.44, "C8–C9": 1.44, "C8–O13": 1.4}, "bader_charge_e": -1.66, "bader_charges_e": {"C1": -0.04, "C5": -0.58, "C6": -0.15, "C8": 0.33, "C9": -0.12, "O13": -1.1}, "work_function_eV": {"clean": 4.84, "with_it": 4.06}, "d_band_centre_of_the_bonded_atoms_when_clean_eV": -0.21, "largest_move_of_a_slab_atom_Å": 0.22, "wavenumbers_cm-1": "933i 121 126 170 256 273 293 306 337 368 406 437 470 502 520 624 758 826 878 905 959 1012 1043 1063 1154 1191 1238 1314 1361 1375 1413 1482 1602 2528 2918 2980 2990 2994 3084", "structure_Å": "C1 0.00 0.00 2.58; H2 -0.33 0.77 3.30; H3 0.39 -0.88 3.12; H4 0.92 0.45 2.09; C5 -1.16 -0.38 1.66; C6 -2.07 -1.34 2.23; H7 -1.76 -1.96 3.08; C8 -3.49 -1.16 2.01; C9 -4.55 -2.00 2.49; H10 -5.52 -2.52 1.51; H11 -5.36 -1.45 2.99; H12 -4.24 -2.90 3.02; O13 -3.87 0.12 1.61; Mo(s) 0.20 0.49 0.11; Mo(s) -1.54 -2.12 0.15; Mo(s) -2.45 0.67 0.12; Mo(s) -4.34 -2.26 0.10; Mo(s) -5.25 0.56 0.04"}}, "run_times": ["a search for a fragment's poses with the learned potential PET-MAD (77 atoms): 370 s on 16 vCPUs (AMD EPYC).", "a search for a step's saddles with the learned potential PET-MAD (77 atoms): 922 s on 16 vCPUs (Intel Xeon).", "rev-vdW-DF2 search for a saddle and its ends in our DFT code, with the learned potential PET-MAD choosing the steps (77 atoms): 490 s on 16 vCPUs (AMD EPYC).", "rev-vdW-DF2 relaxation of a slab in our DFT code (64 atoms): 29 s on 16 vCPUs (AMD EPYC).", "rev-vdW-DF2 single point on a slab in our DFT code, with a search for lower electronic states, 3 runs (64 to 77 atoms): 20 to 331 s each on 16 vCPUs (AMD EPYC).", "r²SCAN+rVV10 single point on a slab in our DFT code, with a search for lower electronic states, 2 runs (64 to 77 atoms): 166 to 269 s each on 16 vCPUs (AMD EPYC, Intel Xeon).", "optB88-vdW single point on a slab in our DFT code, with a search for lower electronic states, 2 runs (64 to 77 atoms): 41 to 68 s each on 16 vCPUs (AMD EPYC).", "RPBE single point on a slab in our DFT code, with a search for lower electronic states, 2 runs (64 to 77 atoms): 45 to 63 s each on 16 vCPUs (AMD EPYC).", "searches for saddles and their ends with a learned potential, and not DFT (77 atoms): 16 s on one shared H100.", "rev-vdW-DF2 force constants of an adsorbate by finite differences in our DFT code, 3 runs (77 atoms): 367 to 469 s each on 16 vCPUs (AMD EPYC)."]}